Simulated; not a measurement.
{"what": "Modifying a surface, as before an etch: added HCl, on Si₀.₅Ge₀.₅(100)-(2×1), with one H on each dimer atom", "coverage": "3 HCl molecules in the cell, which is 2.4 per nm², or 3/8 for each (1×1) cell of the unreconstructed face", "series": "The coverage changes, through 1, 2, 3, 4 and 6 in the cell.", "method": "Plane-wave PAW DFT in our DFT code, with a smooth cutoff centred on 570 eV, a Γ-centred 3×3 mesh, a dipole correction, and Gaussian smearing of 0.02 eV, extrapolated to zero. Slabs and gases were relaxed in r²SCAN+rVV10. RPBE, rev-vdW-DF2 and HSE06 are single points on the r²SCAN+rVV10 structures and lattice, and of those only rev-vdW-DF2 has dispersion. The cell keeps the untreated lattice, so a modified layer can be strained. Energies have no zero-point, thermal or spin–orbit terms, and none is a barrier. Each slab's energy had a search for lower electronic states, spin-polarised ones included (a lighter one in HSE06). Each gas is the lowest of a few shapes, in each functional's own lowest spin, which needn't be the measured ground state.", "starting_surface": "Ge₂₈H₂₄Si₂₈, over 122.5 Å². The slab was cut from the bulk crystal, with 7 atomic layers and an H-capped back. The lowest 2 layers and their H are held. The alloy is one random arrangement, with each layer half Ge and every dimer Si–Ge, whereas Ge gathers at a real face.", "search": "Basin hopping with short anneals, on the learned potentials PET-MAD-XS and PET-MAD-S (1.6), which have no spin, tried 4,885 structures, with the added atoms on the surface, in its bonds and beneath it. From the lowest, 400 more were tried on another learned potential. The lowest structures at a neighbouring coverage (after a further search) and with other added elements were also tried here, first on a learned potential. The structure shown was missed by this coverage's own search, and made from the lowest with another element in the added one's place. The surface's own atoms could move, but none was added or lost. A structure didn't count if a molecule had come off (but for a hydride that hydrogen bonds hold), if two like added atoms had bonded, if one lay among the held atoms, or if it stood over 6 Å above the starting top. In a rebuilt layer Si and Ge could change places, so its mean, and its step from a plain overlayer, can include that gain. DFT calculated 21 of them and relaxed 18, with PET-MAD-S choosing the optimiser's steps. The lowest in this cell needn't be the real surface's form, nor one that it can reach.", "known_errors": "This kind's check against measurements passed for structures, and missed for energies and levels. In r²SCAN+rVV10, 25 bond lengths of adatoms on metals, Si and Ge were off by a mean 1.3% (0.03 Å), and the commonest site was right in all 30 layers, though for I on Ni(100) the lowest structure was a rebuilt one, and not the measured overlayer. It overbound H, O, Cl and I on metals by a mean 12% of the bond to the free atom (0.41 eV in 14 cases, against a mark of 8%), and by 28% in the four with a halogen. On those 14, rev-vdW-DF2 erred by 12% and RPBE by 5%. They take the lowest calculated coverage, which can be below the measured one. In r²SCAN+rVV10, eight changes of a work function, ionisation energy or electron affinity were off by a mean 38% (0.51 eV, against a mark of 25%), and 11 of 12 measured signs were right. The largest error was 87% (2.6 eV), for O on diamond, where the search found a rebuilt layer that the real surface needn't have. No binding energy was checked on a semiconductor. Against nine measured enthalpies of reactions among main-group gases, the bare electronic energies were off by a mean 2% (0.16 eV) in r²SCAN+rVV10, 8% in RPBE, 5% in rev-vdW-DF2 and 2% in HSE06. Against four of tungsten's fluorides, which also lack spin–orbit coupling, r²SCAN+rVV10 overbound by a mean 7% (0.9 eV). Removal energies haven't been checked against measurements, and aren't etch rates. They can jump by several eV between coverages, with how well the hole heals. Of about 1,600 whose remaining atoms another calculation also reached, a fifth were over 10% lower with the rest in its lowest known form. RPBE's removal energies can be far below the others'. In one test each on Si, TiN and HfO₂, relaxing the slabs in RPBE at its own volume raised them by 1, 5 and 19% (up to 0.65 eV), which closed under a fifth of that difference. A second search, twice as hard and from another seed, ended over 0.05 eV a cell above or below the first in 3 of 78 plain overlayers, and in 33 of 76 rebuilt layers. Those 33 differed by a median 3% of the mean reaction energy (0.04 eV), and four by over 10%. On the same structures and one k-point, VASP differed from our DFT code by a mean 0.7% in both 173 reaction energies (0.01 eV) and 100 removal energies (0.03 eV). Lower structures can still have been missed. A rebuilt layer's shift of levels depends on the structure that its search ended in, which all the methods share. In 76 such layers a second search moved it by a mean 22% (0.24 eV) in r²SCAN+rVV10, and by up to 2 eV, with a change of sign. It moved 78 plain overlayers' shifts by a mean 4%, and seven of those by 0.05 to 0.5 eV.", "lowest_structure_in_r²SCAN+rVV10": "Back bonds broken in the cell: 4. Added atoms that lie beneath a neighbour: 0. Atoms other than H, N, O, S and halogens that lie over 1.2 Å from the starting places that they best match: 1 Si (up to 5.1 Å; 1 lifted by over 1.5 Å, and at most 2.2). Still whole: 0 of the 3 HCl. New bonds among the surface's own atoms: 1 Ge–Si.", "reaction_energies_eV (negative is downhill)": [{"reaction": "HCl(g) → HCl(surface, split or whole)", "mean_from_the_starting_surface": {"r²SCAN+rVV10": -0.99, "RPBE": -0.55, "rev-vdW-DF2": -0.9, "HSE06": -0.75}, "methods_on_its_sign": "they agree", "mean_from_2_to_3_in_the_cell": {"r²SCAN+rVV10": -1.02, "RPBE": -0.76, "rev-vdW-DF2": -0.9, "HSE06": -0.89}}], "taking_off_an_atom": {"about": "The energy to take one atom of the surface into the gas, alone or with ligands from within 5 Å. PET-MAD-S ranked up to 12 unlike atoms that have enough within that reach, mostly with only their own and the nearest others, and DFT relaxed what the easiest of those left behind. That had no further search, so each value is an upper bound on its reaction's energy in this cell. A lone atom was taken from a modified site. Bonds and moves are net changes, since a like atom can drop into the hole. Only these products were tried.", "from_this_surface": [{"leaves_as": "SiCl₃(g)", "its_unpaired_electrons_in_r²SCAN+rVV10": 1, "energy_eV": {"r²SCAN+rVV10": 3.0, "RPBE": 2.18, "rev-vdW-DF2": 2.92, "HSE06": 2.66}, "methods_on_the_sign": "they agree", "bonds_cut": {"Ge–Si": 1}, "its_ligands": "It had 3 of its 3 ligands already.", "atoms_tried": 1, "largest_move_of_the_rest_Å": 0.1}, {"leaves_as": "GeH₂(g)", "its_unpaired_electrons_in_r²SCAN+rVV10": 0, "energy_eV": {"r²SCAN+rVV10": 3.22, "RPBE": 2.05, "rev-vdW-DF2": 2.75, "HSE06": 2.82}, "methods_on_the_sign": "they agree", "bonds_cut": {"Ge–Si": 2}, "net_bonds_gained_by_the_rest": {"Si–Si": 1}, "its_ligands": "It had 2 of its 2 ligands already.", "atoms_tried": 6, "largest_move_of_the_rest_Å": 1.54}], "from_the_starting_surface": [{"leaves_as": "SiH(g)", "its_unpaired_electrons_in_r²SCAN+rVV10": 1, "energy_eV": {"r²SCAN+rVV10": 6.18, "RPBE": 5.19, "rev-vdW-DF2": 5.57, "HSE06": 5.98}, "methods_on_the_sign": "they agree", "bonds_cut": {"Ge–Si": 2, "Si–Si": 1, "Si–H": 1, "Ge–H": 1}, "net_bonds_gained_by_the_rest": {"Si–H": 1}, "its_ligands": "It had 1 of its 1 ligand, but by the net change it left 1 of those behind, and took 1 from other atoms.", "atoms_tried": 10, "largest_move_of_the_rest_Å": 1.93}, {"leaves_as": "GeH(g)", "its_unpaired_electrons_in_r²SCAN+rVV10": 1, "energy_eV": {"r²SCAN+rVV10": 5.93, "RPBE": 4.78, "rev-vdW-DF2": 5.34, "HSE06": 5.79}, "methods_on_the_sign": "they agree", "bonds_cut": {"Ge–Ge": 2, "Ge–Si": 1}, "its_ligands": "It had 1 of its 1 ligand already.", "atoms_tried": 10, "largest_move_of_the_rest_Å": 1.14, "with_the_rest_in_its_lowest_known_form": {"about": "Another calculation reached a lower structure of the remaining atoms, from another starting surface on the same held atoms. Getting there from this one may take several hops, which weren't calculated.", "energy_eV": {"r²SCAN+rVV10": 5.74, "RPBE": 4.57, "rev-vdW-DF2": 5.11, "HSE06": 5.59}}}]}, "the_modified_layer": {"about": "All in r²SCAN+rVV10, as means over each group. For the surface's own atoms, two numbers are the values before and after the modification. Bonds are judged by distance. A back bond joins two of the starting surface's atoms, other than H and terminal groups, and counts as broken once it's 25% longer or another atom has gone into it. ICOHP (more negative for a stronger covalent bond, and not a bond energy) and the bond order ICOBI come from our DFT code's own, still provisional projection, and compare only between bonds of the same elements. Bader's charges are left out where their basins are in doubt. Löwdin's depend on the projection, and show only trends. The starting surface already has atoms like the added ones, so which count as added, here and in the structure, goes only by matching their places, and differs from the net change. That also counts any contact that has only slipped across our limit for a bond, with hardly a move.", "added_atoms": [{"atoms": "3 Cl, bonded to 1 Si", "height_over_those_Å": 0.68, "Bader_charge_e": -0.77, "Löwdin_charge_e": -0.22, "Cl–Si": {"length_Å": 2.051, "ICOHP_eV": -7.25, "ICOBI": 0.89}}, {"atoms": "2 H, bonded to 1 Ge", "height_over_those_Å": 0.74, "Bader_charge_e": -0.31, "Löwdin_charge_e": -0.03, "H–Ge": {"length_Å": 1.536, "ICOHP_eV": -5.95, "ICOBI": 0.94}}, {"atoms": "1 H, bonded to 1 Si", "height_over_those_Å": 0.92, "Bader_charge_e": -0.66, "Löwdin_charge_e": -0.06, "H–Si": {"length_Å": 1.485, "ICOHP_eV": -6.16, "ICOBI": 0.92}}], "net_change_in_the_count_of_H_atoms, by_their_bonds_to_atoms_other_than_H": {"H on Ge": 1, "H on Si": 2}, "lowest_and_highest_added_atom_over_the_starting_top_Å": [-1.86, 1.76], "mean_distance_to_the_nearest_like_added_atom_Å": {"Cl": 3.31, "H": 4.31}, "the_surface's_atoms": [{"atoms": "2 Ge, bonded to 1 H of the added atoms", "rise_Å": 0.12, "Bader_charge_e": [0.09, 0.45], "change_of_Löwdin_charge_e": 0.1, "back_bonds_an_atom": {"before": 3.0, "kept": 2.0, "broken": 1.0}, "kept_back_bonds": {"to": "Ge, Si", "length_Å": [2.412, 2.385], "ICOHP_eV": [-5.3, -5.44], "ICOBI": [0.92, 0.94]}}, {"atoms": "1 lifted Si, bonded to 3 Cl of the added atoms", "rise_Å": 2.24, "Bader_charge_e": [0.76, 2.22], "change_of_Löwdin_charge_e": 0.77, "back_bonds_an_atom": {"before": 3.0, "kept": 0.0, "broken": 3.0, "new": {"Ge": 1.0}}}, {"atoms": "1 Si, bonded to 1 H of the added atoms", "rise_Å": -0.01, "Bader_charge_e": [0.07, 0.79], "change_of_Löwdin_charge_e": 0.11, "back_bonds_an_atom": {"before": 4.0, "kept": 3.0, "broken": 1.0}, "kept_back_bonds": {"to": "Ge, Si", "length_Å": [2.386, 2.374], "ICOHP_eV": [-5.34, -5.44], "ICOBI": [0.918, 0.934]}}], "broken_back_bonds_in_the_cell": 4}, "levels_eV": {"about": "The edges are the highest filled and lowest empty levels on the mesh, from the vacuum over the top face. The whole slab's are often states of its untreated back, so the upper half's take only levels with a third or more of their weight above about the starting slab's middle, and can jump by 1 eV or more as a level crosses that share. They are a thin slab's, which may be surface states, and aren't the bulk's ionisation energy or electron affinity.", "edges": {"r²SCAN+rVV10": {"before": {"whole_slab": [-5.04, -3.58], "upper_half": [-5.04, -3.58]}, "after": {"whole_slab": [-5.39, -3.79], "upper_half": [-5.39, -3.79]}}, "HSE06": {"before": {"whole_slab": [-5.24, -3.4], "upper_half": [-5.24, -3.4]}, "after": {"whole_slab": [-5.63, -3.62], "upper_half": [-5.63, -3.62]}}}, "rise_of_the_vacuum_level_over_the_held_atoms'_potential": {"r²SCAN+rVV10": 0.32, "RPBE": 0.32, "rev-vdW-DF2": 0.32, "HSE06": 0.36}}, "other_structures": {"others_that_r²SCAN+rVV10_relaxed_to_within_0.01_to_0.2_eV_a_cell": 0, "some_with_other_sites_or_bonds (which needn't be the next lowest)": [{"r²SCAN+rVV10_energy_above_this_one_eV_a_cell": 0.35, "added_atoms": "3 Cl bonded to 1 Si; 2 H bonded to 1 Si; 1 H bonded to 1 Ge. Broken bonds of the surface's own: 3."}]}, "structure": {"about": "Relaxed in r²SCAN+rVV10, in Cartesian Å, and without its 48 deepest atoms.", "cell": [[11.067, 0.0, 0.0], [0.0, 11.067, 0.0], [0.0, 0.0, 30.0]], "added": ["Cl 9.40 3.96 14.36", "Cl 6.50 2.35 14.35", "Cl 9.25 0.84 13.26", "H 3.70 7.54 12.15", "H 7.05 9.31 11.82", "H 0.64 0.61 10.74"], "others": ["Si 8.25 2.63 13.31", "H 2.88 2.56 12.58", "H 5.72 5.46 12.50", "H 5.36 0.04 12.50", "H 8.76 7.64 12.43", "H 10.43 6.18 12.35", "H 1.91 9.24 12.16", "H 1.00 4.46 11.92", "Si 0.08 5.45 11.29", "Ge 2.79 8.38 11.25", "Ge 8.09 8.33 11.25", "Ge 3.30 2.21 11.15", "Ge 7.77 3.33 11.11", "Si 5.01 0.46 11.11", "Si 6.04 5.08 11.10", "H 10.46 10.34 10.91", "Si 9.61 9.59 9.95", "Ge 1.37 6.91 9.93", "Ge 4.23 4.08 9.92", "Ge 6.82 1.43 9.90", "Ge 9.68 4.22 9.86", "Si 4.12 9.75 9.83", "Si 6.91 6.85 9.83", "Si 1.49 1.40 9.81", "Ge 8.34 0.02 8.59", "Si 5.52 8.31 8.57", "Ge 2.76 5.48 8.54", "Si 0.04 2.78 8.53", "Ge 11.03 8.31 8.52", "Si 8.32 5.59 8.42", "Si 2.72 11.02 8.42", "Ge 5.53 2.78 8.35"]}, "beyond_DFT": {"method": "The RPA is exact exchange and the random-phase approximation's correlation on PBEsol's orbitals, in our DFT code, as single points without spin on the r²SCAN+rVV10 structures, and rSE adds renormalised single excitations. The slabs have one shifted k-point, or 2×2 where that needed a large correction, and 10 Å or more of vacuum, and the response a cutoff of 200 eV, with our DFT code's own corrections for the mesh and that cutoff. A 2×2 mesh moved three such energies by at most 2%, and six with large corrections by 1 to 22% (about 0.02 eV at most). 400 eV moved three on Si(100) by about 1%. These values haven't been checked against measurements.", "k_mesh": "1×1", "reaction": "HCl(g) → HCl(surface, split or whole)", "mean_from_the_starting_surface_eV": {"RPA": -0.85, "RPA+rSE": -1.0}}, "run_times": ["r²SCAN+rVV10 relaxation of the starting surface in our DFT code, with other functionals' single points (80 atoms): 508 s on 16 vCPUs (AMD EPYC).", "r²SCAN+rVV10 relaxations of a gas in our DFT code, with other functionals' single points, 5 runs (2 to 4 atoms): 291 to 682 s each on 8 vCPUs (AMD EPYC).", "relaxations with the treatment undone, on the learned potential PET-MAD-S (1.6): 20 s on 16 vCPUs (Intel Xeon 6975P-C).", "r²SCAN+rVV10 relaxations of the surfaces that products leave behind, in our DFT code, with other functionals' single points, 3 runs (78 to 82 atoms): 1,415 to 5,459 s each on 16 vCPUs (AMD EPYC).", "HSE06 single points in our DFT code, from r²SCAN+rVV10's states (80 atoms): 94 s on one H200.", "HSE06 single points in our DFT code, from r²SCAN+rVV10's states, 2 runs (78 to 86 atoms): 52 to 97 s each on one H100.", "basin hopping on the learned potentials PET-MAD-XS and PET-MAD-S (1.6), 4 runs (86 atoms): 1,026 to 1,463 s each on 16 vCPUs (AMD EPYC, Intel Xeon).", "random changes to structures, with no calculation, 2 runs: 5 s each on 4 vCPUs (AMD EPYC).", "relaxations with a learned potential, and not DFT, 5 runs (86 atoms): 1 to 27 s each on one shared H100.", "r²SCAN+rVV10 relaxations of a coverage's candidates in our DFT code, with other functionals' single points, 2 runs (86 atoms): 531 to 2,081 s each on 16 vCPUs (AMD EPYC).", "a look for atoms to remove, on the learned potential PET-MAD-S (1.6): 36 s on 16 vCPUs (AMD EPYC).", "the RPA on PBEsol's orbitals, in our DFT code, 3 runs (2 to 86 atoms): 12 to 73 s each on one H100."]}